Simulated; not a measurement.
{"formula": "RbClO3", "space_group": "R3m", "property": "the electronic and static permittivities, Born charges and optical vibrations at Γ", "method": {"name": "the dielectric response, starting from the crystal as relaxed in B3LYP", "program": "our DFT code", "run_in": "B3LYP", "as_run": ["Our DFT code calculated the response to a field and the vibrations at Γ by perturbation theory in B3LYP, for the relaxed crystal."], "by_quantity": ["birefringence: B3LYP, of the electrons alone, at long wavelengths; in size", "refractive index: B3LYP, of the electrons alone, at long wavelengths"], "in_general": "Perturbation theory gives the electronic permittivity and, except in most magnets, the Born charges. Where it can't take the ground state's functional, another stands in. Harmonic vibrations give the ions' part. Against measurements, r²SCAN's electronic permittivity was typically 5% off (HSE06's 2%), at worst 31% high or 66% low, and the top frequency 3%. Across 120 crystals, r²SCAN's static permittivity was typically 4% off below 20, and 21% above. Our DFT code gives the electrons' response and force constants. A repeat uses VASP. Our own scripts take slopes where runs give only forces or Berry phases, impose symmetry and sum rules, find the modes, and apply Gonze and Lee's formulas."}, "notes": ["Our DFT code calculated the response to a field and the vibrations at Γ by perturbation theory in B3LYP, for the relaxed crystal."], "values": {"electronic_permittivity": 2.15, "static_permittivity": 5.2, "refractive_index": 1.465, "birefringence": 0.107, "lowest_optical_vibration_at_Γ_in_cm⁻¹": 75, "highest_vibration_at_Γ_without_the_longitudinal_shift_in_cm⁻¹": 943, "highest_vibration_at_Γ_with_the_longitudinal_shift_in_cm⁻¹": 1012}, "structure": {"cell": {"a": 6.045, "c": 9.479}, "sites": [["Rb", "3a", 0, 0, 0], ["Cl", "3a", 0, 0, 0.4949], ["O", "9b", 0.1324, 0.8676, 0.4358]], "relaxed_in": "B3LYP", "starting_structure": "a measured one from the Crystallography Open Database"}, "notes_on_the_results": {"notes": ["Electronic permittivity ε∞, with the ions held: 2.25 in the plane of a and b and 1.94 along c, with a mean of 2.15. Well below the gap and above the vibrations, the mean gives a refractive index of 1.465, and the birefringence is 0.107, with the lower index for a field along c.", "Born charges in e, as means over directions: Rb +1.23, Cl +2.19 (principal values +0.97, +2.80 and +2.80), O −1.14 (principal values −2.02, −0.79 and −0.61). For a shift and a field along c they are +1.14, +0.97 and −0.70.", "Static permittivity, with the ions free and the cell held: 5.58 in the plane of a and b and 4.57 along c, with a mean of 5.25. Of the 3.10 that the ions add to the mean, 1.74 comes from the vibration at 87 cm⁻¹ (kinetic energy 49% Rb, 29% O and 22% Cl) and 0.85 from that at 77 cm⁻¹ (49% Rb, 29% O and 22% Cl). The polar vibrations' mean frequency, weighted by what each adds and taken over inverse squares, is 89 cm⁻¹.", "Optical vibrations at Γ, without the longitudinal shift, in cm⁻¹: 75, 77*, 87* (×2), 120* (×2), 477* (×2), 608*, 932*, 943* (×2). Those marked * are infrared-active. The lowest one's kinetic energy is 100% O, and the highest one's 61% O and 39% Cl. With the field that a long polar wave brings, the highest frequency in any direction is 1012 cm⁻¹."]}, "run_times": {"this_calculation": ["Our DFT code, B3LYP DFPT Γ-point phonons with their ground state (5 atoms, 108 k-points): 3.9 min on 16 vCPUs (AMD EPYC).", "Our DFT code, B3LYP single point (5 atoms, 3×3×3 k-mesh): 4 s on 16 vCPUs (Intel Xeon).", "Our DFT code, B3LYP DFPT permittivity and Born charges with their ground state (5 atoms, 3×3×3 k-mesh): 21 s on 16 vCPUs (Intel Xeon).", "Together these used 69 vCPU-minutes."]}}